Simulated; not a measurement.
{"formula": "NiRhAs", "space_group": "P4/nmm", "property": "Seebeck coefficient against doping and temperature", "of": {"carriers": "holes"}, "method": {"name": "Boltzmann equation at a constant relaxation time, on HSE06's bands with spin–orbit coupling, as our own script fitted them to its levels and r²SCAN's", "program": "The DFT code and BoltzTraP2 26.3.1", "known_error": "In our tests on five undoped semimetals at 300 K, it had the wrong sign in two, and missed the measured coefficients by 8 to 79 μV/K, while it gave another, Fe₂VAl, a false gap of about 1 eV. In later tests with the DFT code on ScAs and WSi₂, whose bands overlap by over 1 eV, it had the right signs, and missed their small coefficients by up to 7 μV/K. Our only test on a doped crystal whose bands overlap by over 0.1 eV in r²SCAN was Cu₃SbSe₄, which is really a semiconductor, and there it missed measured coefficients by up to 370 μV/K."}, "notes": ["Each mass is that of one parabolic band with as many holes and the same conductivity or Seebeck coefficient. Those are of the holes alone, and count the undoped crystal's own among them.", "The values without an axis are for grains of all orientations side by side.", "While one sign of carrier conducts, the coefficient depends on how the relaxation time changes with energy, and not on its length. The second set of values has scattering in proportion to the density of states, which in doped crystals missed measurements by more, nearly always falling short, and sometimes had the wrong sign. Among undoped semimetals it had the measured sign in CoSi, NbP, NbAs, TaAs and ScAs, but on r²SCAN's bands not in Fe₂VAl.", "Doping only moves the Fermi level in the static crystal's bands, which is crude at 10²¹ per cm³. Phonon drag and polarons are left out, and whether the crystal can be so doped or so heated isn't calculated."], "caution": "Some of these results are doubtful; see the notes after them.", "structure": {"origin_choice": 2, "cell": {"a": 3.586, "c": 6.105}, "sites": [["Ni", "2a", 0.75, 0.25, 0], ["Rh", "2c", 0.25, 0.25, 0.3618], ["As", "2c", 0.25, 0.25, 0.7493]], "relaxed_in": "r²SCAN", "starting_structure": "a measured one from the Crystallography Open Database"}, "values": {"net_doping_per_cm3": [1e+18, 1e+19, 1e+20, 1e+21], "seebeck_coefficient_microvolt_per_K": {"300 K": [-5, -5, -5, -7], "600 K": [-11, -11, -11, -12], "900 K": [-15, -15, -15, -15]}, "seebeck_coefficient_with_scattering_by_density_of_states_microvolt_per_K": {"300 K": [-4, -4, -4, -7], "600 K": [-6, -7, -7, -13], "900 K": [-9, -9, -10, -18]}, "seebeck_coefficient_by_axis_microvolt_per_K": {"a": {"300 K": [-6, -6, -6, -9], "600 K": [-12, -12, -12, -16], "900 K": [-17, -17, -17, -19]}, "c": {"300 K": [-4, -4, -3, -3], "600 K": [-7, -7, -7, -4], "900 K": [-11, -11, -10, -6]}}, "conductivity_over_relaxation_time_1e18_per_ohm_m_s": {"300 K": [260, 260, 250, 230], "600 K": [260, 260, 250, 230], "900 K": [260, 260, 250, 230]}, "conductivity_over_relaxation_time_by_axis_1e18_per_ohm_m_s": {"a": {"300 K": [280, 280, 270, 240], "600 K": [280, 280, 270, 240], "900 K": [270, 270, 270, 240]}, "c": {"300 K": [220, 220, 220, 210], "600 K": [220, 220, 220, 210], "900 K": [220, 220, 220, 210]}}, "undoped_seebeck_coefficient_microvolt_per_K": {"300 K": -5, "600 K": -11, "900 K": -15}, "undoped_seebeck_coefficient_with_scattering_by_density_of_states_microvolt_per_K": {"300 K": -4, "600 K": -6, "900 K": -9}, "undoped_seebeck_coefficient_by_axis_microvolt_per_K": {"a": {"300 K": -6, "600 K": -12, "900 K": -17}, "c": {"300 K": -4, "600 K": -7, "900 K": -11}}, "undoped_conductivity_over_relaxation_time_1e18_per_ohm_m_s": {"300 K": 260, "600 K": 260, "900 K": 260}, "undoped_conductivity_over_relaxation_time_by_axis_1e18_per_ohm_m_s": {"a": {"300 K": 280, "600 K": 280, "900 K": 270}, "c": {"300 K": 220, "600 K": 220, "900 K": 220}}, "undoped_carriers_of_each_sign_per_cm3": {"300 K": 1.5e+21, "600 K": 1.5e+21, "900 K": 1.5e+21}, "fermi_level_below_the_valence_band_top_eV": {"300 K": [1.23, 1.23, 1.24, 1.36], "600 K": [1.23, 1.23, 1.24, 1.36], "900 K": [1.23, 1.23, 1.24, 1.35]}, "conductivity_mass_in_electron_masses": {"300 K": [0.37, 0.37, 0.37, 0.42], "600 K": [0.37, 0.37, 0.38, 0.43], "900 K": [0.38, 0.38, 0.39, 0.44]}, "seebeck_mass_in_electron_masses": {"300 K": [0.36, 0.36, 0.36, 0.37], "600 K": [0.36, 0.36, 0.36, 0.39], "900 K": [0.38, 0.38, 0.38, 0.41]}, "overlap_of_these_bands_eV": 2.24}, "ground_state": {"method": "r²SCAN", "program": "dft", "energy_above_hull_meV_per_atom": 0, "magnetic_order": "none"}, "notes_on_the_results": {"notes": ["The bands are r²SCAN's, corrected by a fit to HSE06's own levels at 66 k-points. Near the edges the fit misses a point that is left out of it by about 24 meV, on average.", "The bands have an overlap of 2.24 eV, against an overlap of 1.44 eV in r²SCAN with spin–orbit coupling. A narrow gap or an overlap can change much with the method, and these results with it. HSE06 was made self-consistent on a thin k-mesh, which can widen a narrow gap by about 0.05 eV.", "Within 0.3 eV of their top, the valence bands have maxima at Z (one valley). Valleys with a barrier of under 15 meV between them count as one.", "BoltzTraP2 interpolated the bands from 824 k-points that symmetry leaves distinct, and misses further points in and around the overlap by about 11 meV.", "If the real crystal has a gap, even HSE06 may leave it too narrow or closed, since the structure was relaxed without one, which can move the bonds that set it.", "The undoped crystal's own electrons and holes change the coefficient by 10 μV/K or more up to 10²¹ per cm³ at 300 K, up to 10²¹ at 600 K and up to 10²¹ at 900 K, and the second set's often at heavier doping and lower temperature too. Those values, of which some even have their sign reversed, hang on the overlap, and on giving electrons and holes the same relaxation time.", "The undoped values hang on the overlap, and the coefficient above all on the assumption that electrons and holes have the same relaxation time.", "No doping that was calculated gives the coefficient the carriers' own sign, so they have no power factor."]}, "run_times": {"this_property": ["r²SCAN+SOC single point with band energies, 11 runs (6 atoms, 640 k-points): from 11 s (bands at 12 k-points) to 38 s (bands at 137 k-points) on 16 vCPUs (AMD EPYC), summing to 3.3 min.", "Gaussian-process model of a hybrid's correction to the bands, 5 runs: 1 to 2 s each on 4 vCPUs (Intel Xeon), summing to 9 s.", "HSE06+SOC single point with band energies, 4 runs (6 atoms, 75 k-points, light settings): from 3.6 min (bands at 12 k-points) to 6.8 min (bands at 18 k-points) on 16 vCPUs (AMD EPYC), summing to 19 min.", "BoltzTraP2, band interpolation and Boltzmann transport (6 atoms, 13 bands, 824 irreducible k-points): 48 s on 4 vCPUs (Intel Xeon).", "BoltzTraP2, band interpolation and search for valleys (6 atoms, 13 bands, 824 irreducible k-points): 37 s on 4 vCPUs (Intel Xeon).", "Together these used 6.1 vCPU-hours."]}}